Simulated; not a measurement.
{"formula": "La2WO6", "space_group": "P2_12_12_1", "property": "point defect", "of": {"defect": "La vacancy", "site": ["La", "4a", 0.2367, 0.0476, 0.1739]}, "method": {"name": "HSE06 supercell at one k-point, with the atoms held where r²SCAN left them after a search in PBEsol, and corrected for its size", "program": "VASP 6.6.1, with our DFT code for the band gap and the permittivities, and pydefect 0.10.1 for the correction"}, "notes": ["At a charge of −1 or above, the vacancy's holes can bond the anions around it in many ways. So further starting structures brought those anions together, or moved one towards the empty site. The most promising new structures, if any, were also relaxed in r²SCAN, and count where it finds them clearly lower. A still lower one isn't ruled out.", "Each charge's spin was chosen at a k-point that splits degenerate levels, and in PBEsol unless another came close there, so a higher one may be the true one. Only the nearest neighbours are listed, so longer bonds may be left out.", "The remaining notes are on the crystal's structure and ground state.", "In a wide-gap oxide of Ti, V, Nb, Ta, Mo or W, the gap in r²SCAN is typically 0 to 15% below the measured edge of absorption, by our tests."], "caution": "Some of these results are doubtful; see the notes after them.", "values": {"host_band_gap_eV": 4.75, "stable_charges": [3, 2, 1, 0, -3], "further_charges_may_be_stable": true, "transition_levels": [{"charges": "+3/+2", "above_valence_band_eV": 0.94, "below_conduction_band_eV": 3.81}, {"charges": "+2/+1", "above_valence_band_eV": 0.98, "below_conduction_band_eV": 3.77}, {"charges": "+1/0", "above_valence_band_eV": 1.57, "below_conduction_band_eV": 3.17}, {"charges": "0/-3", "above_valence_band_eV": 1.7, "below_conduction_band_eV": 3.05}]}, "structure": {"cell": {"a": 7.517, "b": 10.39, "c": 12.809}, "sites": [["La", "4a", 0.02, 0.2229, 0.4131], ["La", "4a", 0.0676, 0.0844, 0.9154], ["La", "4a", 0.2367, 0.0476, 0.1739], ["La", "4a", 0.2387, 0.5544, 0.3657], ["W", "4a", 0.0353, 0.3778, 0.1308], ["W", "4a", 0.051, 0.7287, 0.819], ["O", "4a", 0.0011, 0.2928, 0.8162], ["O", "4a", 0.0227, 0.5576, 0.7701], ["O", "4a", 0.0256, 0.2033, 0.081], ["O", "4a", 0.0286, 0.9433, 0.0704], ["O", "4a", 0.0496, 0.5451, 0.2069], ["O", "4a", 0.0986, 0.9474, 0.4814], ["O", "4a", 0.1514, 0.2485, 0.6107], ["O", "4a", 0.1746, 0.6571, 0.9351], ["O", "4a", 0.1747, 0.3042, 0.2485], ["O", "4a", 0.1768, 0.8821, 0.8505], ["O", "4a", 0.1788, 0.8518, 0.2943], ["O", "4a", 0.2509, 0.5897, 0.5556]], "relaxed_in": "r²SCAN", "starting_structure": "a calculated one from the Materials Project"}, "ground_state": {"method": "r²SCAN", "program": "our DFT code", "energy_above_hull_meV_per_atom": 7, "magnetic_order": "none"}, "notes_on_the_results": {"notes": ["Charges from +3 to −3 were calculated, in a supercell of 144 atoms whose images lie 12.8 Å apart. There, at one mean-value k-point, away from Γ, VASP relaxed 76 defect structures with PBEsol, and then, with r²SCAN, the best at each charge that the defect held. A relaxation stops, often at its first step in the second functional, once it is predicted to gain under 4 meV more in the first or 8 meV in the second, and that gain is counted. One that runs out of steps may have up to 50 meV left. The size correction (after Kumagai and Oba) uses a static permittivity of 28 to 48 by axis. Of three sites it is on the one that is lowest at a charge of −3, by 0.28 and 1.20 eV in PBEsol. Its other charges were started only there, and on another site its levels may differ. Of the four sites that La has, only three were calculated.", "VASP then ran HSE06 on seven of the defect's structures and on the perfect cell, with the atoms held. Those are the states that were stable in r²SCAN or might become so, and the hybrid hasn't tested any other charge. The valence-band top is the perfect cell's highest level, moved by r²SCAN's step from its k-point to the true top, and the gap of 4.7 eV is HSE06's by our DFT code. These values leave out spin–orbit coupling, which narrows the ground state's gap by 0.09 eV.", "As the Fermi level rises through the gap, the defect's charge goes from +3 to +2, then +1, then 0, then −3. (+3/+2) lies 0.94 eV above the valence-band top and 3.81 eV below the conduction-band bottom. (+2/+1) lies 0.98 eV above the valence-band top and 3.77 eV below the conduction-band bottom. (+1/0) lies 1.57 eV above the valence-band top and 3.17 eV below the conduction-band bottom. (0/−3) lies 1.70 eV above the valence-band top and 3.05 eV below the conduction-band bottom. It takes more than one electron at once (negative U), and there the charge −1 lies 0.07 eV higher and −2 lies 0.40 eV higher.", "Counting from the valence-band top, the study from r²SCAN's energies, in the same gap, has (+3/+2) at 0.69 eV; (+2/+1) at 0.95 eV; (+1/0) at 1.55 eV; (0/−3) at 1.58 eV.", "At a charge of −3, its 8 nearest O (at first 2.32 to 2.76 Å away) move by up to 0.5 Å outwards and 0.1 Å inwards. At a charge of 0, with one unpaired electron and 96% of the atoms' spin on two O, one O atom nearby moves 2.2 Å, and then has 1 O at 1.34 Å. At a charge of +1, with two unpaired electrons and 95% of the atoms' spin on two O, one O atom nearby moves 1.8 Å towards the site, and then has 1 O at 1.23 Å. At a charge of +2, with one unpaired electron and 87% of the atoms' spin on two O, one O atom nearby moves 2.0 Å towards the site, and then has 1 O at 1.43 Å, while one other O atom moves 1.8 Å towards the site, and 3 atoms have between them formed 2 O–O bonds of 1.33 to 1.43 Å. At a charge of +3, one O atom nearby moves 1.5 Å, and then has 2 O at 1.44 to 1.54 Å, while 4 other O atoms move 0.7 to 1.4 Å, and 4 atoms have between them formed 3 O–O bonds of 1.38 to 1.54 Å.", "At a charge of +2, HSE06 leaves a force of 1.6 eV/Å, net of any in the perfect cell, on an atom, so that state might gain up to some tenths of an eV by relaxing.", "The charge +2 is stable by only 0.02 eV, which is within this method's error, so it may not be stable at all. In the study in r²SCAN, the last hole at a charge of +3 and +2 is bound hardly more deeply, if at all, than one that traps itself in the perfect crystal, which gains 1.03 eV with its self-interaction avoided. So it may belong or pass to the host, and those charges may not be stable. In such a compound of W, HSE06's gap may be too wide as well as too narrow, and the levels' depths err with it.", "The remaining notes are on the crystal's structure and ground state.", "The crystal lies 7 meV per atom above another structure of this formula, one from the Materials Project in space group P2_12_12_1 too but with its atoms arranged differently."], "on_the_method": {"known_error": "This sort of defect wasn't checked systematically, but donors' levels deeper than 0.1 eV were 0.3 eV from measured ones on average, and anion vacancies' 0.5 eV."}}, "run_times": {"this_property": ["Our DFT code, r²SCAN single point (72 atoms, 12 k-points): 78 s on 4 vCPUs (Intel Xeon Platinum 8259CL).", "Our DFT code, HSE06 single point with band energies (72 atoms, 4 k-points, bands at 5 k-points): 13 min on 32 vCPUs (AMD EPYC).", "Our DFT code, r²SCAN single point with band energies (72 atoms, 24 k-points, bands at 4 k-points): 2.6 min on 4 vCPUs (Intel Xeon 6975P-C).", "Our DFT code, r²SCAN DFPT Γ-point phonons, permittivity and Born charges with their ground state (72 atoms, 12 k-points, further k-points of its own for the field's response): 10 min on 16 vCPUs (AMD EPYC).", "pydefect, finite-size charge corrections, 98 runs: 2 to 8 s each on 4 vCPUs, summing to 4.8 min.", "Its runs, timed or not, include those on the perfect crystal, and the semilocal search for the defect's structures."]}}